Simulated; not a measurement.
{"formula": "TaNb3Ga2B2", "space_group": "P3m1", "property": "orbital make-up of the electronic states", "method": {"name": "r²SCAN, with Löwdin's projections of the states", "program": "our DFT code", "known_error": "In our tests on 61 crystals, our DFT code and VASP agreed within 0.05 eV on a centre and 1 point on a share nine times in ten, but another choice of orbitals often changes a share by 10 to 60% of itself, and typically moves a centre by 0.1 eV, or by 0.3 for an early metal's d and 0.7 for a metal's p."}, "notes": ["Our DFT code projects the states on free atoms' orbitals, made orthogonal by Löwdin's method, and our own script averages over energy, so counts and shares are approximate.", "A shell's centre is the mean energy of the middle 80% of its filled states, over all its element's atoms, and its marks are the means around their 10% and 90% points. Its count includes its share of the bonds, so a formally empty shell has one too.", "Energies are from the Fermi level, and states are counted down to −17 eV. A shell may have gaps between its marks, so its centre is a mean and needn't be a level. Weight in a distant band can pull a mark far out, and the centre too.", "Densities of states are of both spins, and are converged to about 5%, except beside narrow peaks and in dips. Those at the Fermi level are averaged over about 0.1 eV, so beside a steep edge they take in its tail.", "The rest of the states lies in shells that aren't named, such as most elements' outer s, or in no orbital, as between the atoms. Most metals' empty p shells aren't projected on, so their neighbours' counts and shares take in part of that weight.", "These states are calculated without spin–orbit coupling, which would split Ta 5d."], "structure": {"cell": {"a": 3.2, "c": 13.577}, "sites": [["Ta", "1a", 0, 0, 0], ["Nb", "1a", 0, 0, 0.3141], ["Nb", "1b", "1/3", "2/3", 0.5], ["Nb", "1b", "1/3", "2/3", 0.8155], ["Ga", "1a", 0, 0, 0.6578], ["Ga", "1b", "1/3", "2/3", 0.1571], ["B", "1c", "2/3", "1/3", 0.4071], ["B", "1c", "2/3", "1/3", 0.908]], "relaxed_in": "r²SCAN", "starting_structure": "a calculated one from the Open Quantum Materials Database"}, "values": {"filled_shells": {"Ta 5d": {"electrons_per_atom": 3.9, "centre_eV": -2.73, "lower_mark_eV": -6.5, "upper_mark_eV": -0.8}, "Nb 4d": {"electrons_per_atom": 4.1, "centre_eV": -2.53, "lower_mark_eV": -6.2, "upper_mark_eV": -0.7}, "Ga 4s": {"electrons_per_atom": 1.2, "centre_eV": -6.07, "lower_mark_eV": -8.4, "upper_mark_eV": -2.8}, "Ga 4p": {"electrons_per_atom": 2.1, "centre_eV": -2.55, "lower_mark_eV": -6.9, "upper_mark_eV": -1.0}, "B 2p": {"electrons_per_atom": 2.4, "centre_eV": -2.99, "lower_mark_eV": -4.9, "upper_mark_eV": -1.6}}, "states_at_the_fermi_level_per_eV_per_atom": 0.23, "mean_states_per_eV_per_atom_in_ranges_from_the_fermi_level": {"−1.5 to 0 eV": 0.54, "−0.3 to 0 eV": 0.23, "0 to 0.3 eV": 0.24, "0 to 1.5 eV": 0.4}, "shares_at_the_fermi_level_percent": {"Nb 4d": 63, "Ta 5d": 19, "Ga 4p": 12, "B 2p": 2, "Ga 4s": 1, "the rest": 2}, "states_at_the_fermi_level_per_eV_per_atom_of_its_element": {"Ta 5d": 0.36, "Nb 4d": 0.4, "Ga 4s": 0.006, "Ga 4p": 0.11, "B 2p": 0.022}}, "ground_state": {"method": "r²SCAN", "program": "our DFT code", "energy_above_hull_meV_per_atom": 116, "magnetic_order": "none"}, "notes_on_the_results": {"notes": ["Within 1.5 eV of the Fermi level the density of states, per eV and atom and averaged over about 0.1 eV, is highest (0.92) at −1.25 eV. Within 1.5 eV of the Fermi level it is lowest (0.22) at +0.10 eV."]}, "run_times": {"this_property": ["Our DFT code, r²SCAN single point with density of states (8 atoms, 507 k-points, 2,880-point k-mesh for the density of states): 28 s on 16 vCPUs (Intel Xeon)."]}}